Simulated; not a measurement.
{"formula": "Rb2BiHBr6", "space_group": "Cm", "property": "spin–orbit splittings at the band edges", "method": {"name": "r²SCAN with spin–orbit coupling", "program": "dft", "known_error": "In our tests on 11 semiconductors with no atom heavier than tellurium, r²SCAN's split-off energies were typically 5% under the measured ones (in Carrier and Wei, arXiv:cond-mat/0403409), while its gaps are usually too narrow, and its spin splittings have had only one test against measurement (Sakano et al., arXiv:1205.3005)."}, "notes": ["The bands, and so the gap, were made self-consistent with spin–orbit coupling, with no atom moved.", "Coordinates of k are in the reciprocal axes of the conventional cell.", "The remaining notes are on the crystal's structure and ground state.", "Without spin–orbit coupling, the gap in r²SCAN+rVV10 of a compound of Pb, Bi or Po can be far wider than the real one, as it is in PbTe and Bi₂Te₃.", "With spin–orbit coupling a gap in r²SCAN+rVV10 is usually too narrow, so it needn't be nearer the real one than the gap without."], "structure": {"cell": {"a": 10.452, "b": 11.938, "c": 7.254, "beta": 133.65}, "sites": [["Rb", "4b", 0, 0.2487, 0], ["Bi", "2a", 0.0203, 0, 0.5215], ["H", "2a", 0.7201, 0, 0.8007], ["Br", "2a", 0.1846, 0, 0.3542], ["Br", "2a", 0.3259, 0, 0.0178], ["Br", "2a", 0.66, 0, 0.9527], ["Br", "2a", 0.7805, 0, 0.6196], ["Br", "4b", 0.0004, 0.2391, 0.502]], "relaxed_in": "r²SCAN+rVV10", "starting_structure": "a calculated one from the Alexandria database"}, "values": {"r²SCAN_gap_without_the_coupling_eV": 3.44, "r²SCAN_gap_with_the_coupling_eV": 2.63, "valence_top_at": "near k = (1, 0.33, −0.5)", "conduction_bottom_at": "near k = (0.12, 0.04, −0.04)", "valence_spin_splitting_meV": 20, "conduction_spin_splitting_meV": 59, "conduction_spin_splitting_coefficient_α_eV_Å": 0.42}, "ground_state": {"method": "r²SCAN+rVV10", "program": "dft", "energy_above_hull_meV_per_atom": 23, "magnetic_order": "none"}, "notes_on_the_results": {"notes": ["Without the coupling, the conduction edge at the zone-boundary point k = (0.5, 0.5, 0) has three levels within 1.05 eV. With it, the second pair of levels there lies 1.41 eV higher than the first, and the third 2.03 eV higher. The closest fit to one threefold level has a split-off energy of 1.50 eV. That doesn't count as a value, since levels so far apart may be unrelated, and fit by chance.", "Without the coupling, the valence edge isn't a threefold level that lies clear of the other bands, so it gets no split-off energy.", "Spins at the valence edge: the band's two branches lie 20 meV apart. The edge lies 0.175 Å⁻¹ from the zone-boundary point k = (1, 0, −0.5), where time reversal makes them meet, and 18 meV higher than the band there. The mean of the two branches is higher at the edge too, and without the coupling the edge already lies 0.18 Å⁻¹ from that point. So it has been moved by something besides the splitting, and no linear coefficient describes it. Close to that point the band's branches part by 2αk, with α of 0.07 eV Å along [0 1 0], 0.06 roughly along [2 0 3], and next to nothing at right angles to both, which doesn't count as the edge's.", "Spins at the conduction edge: the band's two branches lie 59 meV apart. The edge lies 0.081 Å⁻¹ from Γ, where time reversal makes them meet, and 16 meV lower than the band there. Near Γ they part by 2αk, with a linear coefficient α of 0.42 eV Å along [1 0 0], 0.31 along [0 1 0], and next to nothing at right angles to both. The spins mix Rashba's pattern with Dresselhaus's. Their component along any one axis makes up at most 69% of their squared length, with each direction of k weighted by its splitting squared. But the spin–orbit field that splits the branches keeps less to one axis than the spins do, since they follow it more fully along some axes than along others. The field's share, which is the largest α² over the sum of α² along α's three principal axes, is 64%, and counts as the overall share. Rashba's pattern makes up 47% of the spins' squared length, with the same weights."]}, "run_times": {"this_property": ["r²SCAN single point, 2 runs (10 atoms): 12 s (36 k-points) and 29 s (5×5×5 k-mesh) on 4 vCPUs (Intel Xeon).", "r²SCAN single point with band energies (10 atoms, 36 k-points, bands at 88 k-points): 12 s on 16 vCPUs (Intel Xeon).", "r²SCAN single point with band energies, 2 runs (10 atoms, 36 k-points): 24 s (bands at 27 k-points) and 30 s (bands at 36 k-points) on 4 vCPUs (Intel Xeon).", "r²SCAN+SOC single point with band energies (10 atoms, 36 k-points, with a search for the band edges over many further k-points): 54 s on 16 vCPUs (Intel Xeon).", "Together these used 24 vCPU-minutes."]}}